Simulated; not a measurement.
{"formula": "CsCu2I3", "space_group": "Cmcm", "property": "relaxed structure and ground state", "method": {"name": "B3LYP", "program": "dft", "in_general": "The crystal is relaxed with density functional theory in a plane-wave PAW code, using B3LYP, a hybrid functional that was fitted to molecules, with a fifth of exact exchange, with spin. DFT starts from a learned potential's guess (PET-MAD or PET-OMat) where that lies near the starting structure, and from the starting structure too where the guess goes far. A few collinear magnetic orders are tried wherever a moment survives, and the relaxation keeps the starting symmetry unless such an order lowers it. All this is at 0 K, for perfectly ordered crystals, without zero-point energy, spin–orbit coupling, a Hubbard U or long-range dispersion forces. Here r²SCAN relaxes each crystal first and searches its magnetic orders. B3LYP then relaxes it again on a coarser k-mesh, and its energy is corrected to the usual mesh by the change that r²SCAN shows between the two. In HSE06, where we tested it, that leaves an error of about 2 meV per atom in an insulator, and up to 20 in a metal. Where both functionals give a crystal no moments and a gap of over 0.15 eV, and r²SCAN shows that the coarser mesh displaces its structure, that is corrected in the same way.", "caveats": ["Spin–orbit coupling, which is left out, may narrow this gap. In our tests on 207 iodides, pooled over methods from PBE and r²SCAN to hybrids and G₀W₀, it took 0.2 eV off the gap in the median, and up to 0.5."]}, "values": {"volume_Å3_per_atom": 41.87, "density_g_per_cm3": 4.23, "formation_energy_eV_per_atom": -0.858, "band_gap_eV": 3.65, "least_direct_gap_eV": 3.65, "magnetic_order": "none"}, "structure": {"cell": {"a": 11.42, "b": 14.785, "c": 5.952}, "sites": [["Cs", "4c", 0, 0.2029, 0.25], ["Cu", "8e", 0.3364, 0, 0], ["I", "4c", 0, 0.6007, 0.25], ["I", "8g", 0.2188, 0.8832, 0.25]], "relaxed_in": "B3LYP", "starting_structure": "a measured one from the Crystallography Open Database", "before_relaxation": {"space_group": "Cmcm", "cell": {"a": 10.548, "b": 13.172, "c": 6.097}, "sites": [["Cs", "4c", 0, 0.1722, 0.25], ["Cu", "8e", 0.351, 0, 0], ["I", "4c", 0, 0.6204, 0.25], ["I", "8g", 0.217, 0.881, 0.25]]}}, "measured": ["Measured at an unlisted temperature: a = 10.548 Å, b = 13.172 Å and c = 6.097 Å (Jiang et al., RSC Advances, 2023; COD 7246302). The relaxed volume is 18.6% larger. In the measured cell, the relaxed fractional coordinates put the farthest atom 0.40 Å from its measured place."], "notes_on_the_results": {"notes": ["Relaxed CsCu₂I₃: space group Cmcm, 12 atoms in the primitive cell, 41.87 Å³ per atom, 4.23 g/cm³", "Neighbours: Cs has 8 I (4 at 4.09, 2 at 4.16 and 2 at 4.17 Å). Cu has 4 I (2 at 2.64 and 2 at 2.81 Å) and 2 Cu at 2.98 Å [CuI₄ tetrahedron, angles 97 to 119°]. I1 has 4 Cu at 2.81 Å and 2 Cs at 4.16 Å. I2 has 2 Cu at 2.64 Å (68° apart) and 3 Cs (2 at 4.09 and 1 at 4.17 Å).", "DFT ends in this structure both from the starting structure and from a learned potential's guess. Those two relaxations were in r²SCAN, from whose result B3LYP went on.", "Formation energy: −0.858 eV per atom, from bcc Cs (space group Im-3m), fcc Cu (space group Fm-3m) and solid I₂ (space group Cmce).", "Magnetism: no moments.", "r²SCAN had relaxed the crystal to 35.73 Å³ per atom.", "Band gap (B3LYP): 3.65 eV, direct, at Γ. Spin–orbit coupling, which is left out, may narrow this gap. In our tests on 207 iodides, pooled over methods from PBE and r²SCAN to hybrids and G₀W₀, it took 0.2 eV off the gap in the median, and up to 0.5. On this structure r²SCAN's gap is 2.37 eV, and direct."]}, "run_times": {"this_calculation": ["r²SCAN single point, 4 runs (12 atoms): from 6 s (12 k-points) to 23 s (24 k-points, spin-polarised) on 4 vCPUs, summing to 65 s.", "r²SCAN relaxation, 2 runs (12 atoms): 19 s (24 k-points, 7 steps) and 23 s (16 k-points, 8 steps) on 4 vCPUs (AMD EPYC).", "r²SCAN relaxation (12 atoms, 90 k-points, 2 steps): 9 s on 16 vCPUs (AMD EPYC).", "B3LYP relaxation, 2 runs (12 atoms): 31 s (12 k-points, 2 steps) and 3.6 min (3×3×3 k-mesh, 11 steps) on 16 vCPUs.", "r²SCAN single point with band energies (12 atoms, 16 k-points, bands at 48 k-points): 9 s on 16 vCPUs (AMD EPYC).", "r²SCAN single point with band energies (12 atoms, 16 k-points, bands at 4 k-points): 8 s on 4 vCPUs (AMD EPYC).", "B3LYP single point (12 atoms, 16 k-points): 29 s on 16 vCPUs (Intel Xeon).", "Together these used 86 vCPU-minutes."]}}